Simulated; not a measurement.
{"formula": "CsK5I6", "space_group": "C2/m", "property": "relaxed structure and formation energy", "method": {"name": "r²SCAN+rVV10", "program": "our DFT code"}, "notes": ["A learned potential took the relaxation's first steps, and DFT finished it. No distortion of lower symmetry was looked for, except any that an order of spins or orbitals brings, so the crystal may be unstable against one.", "The values with spin–orbit coupling rest on a further run, with no atom moved. All the others leave it out. In our tests on six compounds, our DFT code and VASP differed by 0.01 eV per atom on average in the coupling's effect on the formation energy.", "The hull is built from a list of measured and predicted phases of these elements, in the same method. Most of those were relaxed by a learned potential and then loosely by DFT, which in a few left the potential's cell as it was.", "A label such as K1 counts that element's sites, in the structure's order.", "The formation energy is relative to bcc Cs, bcc K and solid I₂.", "Our list of phases has no other structure of this formula, so none was compared.", "The gap of a halide in r²SCAN+rVV10 is typically 25 to 35% too narrow, by our tests.", "With spin–orbit coupling a gap in r²SCAN+rVV10 is usually too narrow, so it needn't be nearer the real one than the gap without."], "structure": {"cell": {"a": 8.737, "b": 15.12, "c": 8.725, "beta": 109.57}, "sites": [["Cs", "2a", 0, 0, 0], ["K", "2d", 0, 0.5, 0.5], ["K", "4g", 0, 0.332, 0], ["K", "4h", 0, 0.1619, 0.5], ["I", "4i", 0.2633, 0, 0.7426], ["I", "8j", 0.2385, 0.3255, 0.7406]], "relaxed_in": "r²SCAN+rVV10", "before_relaxation": {"source": "a calculated one from the Alexandria database", "space_group": "C2/m", "cell": {"a": 8.924, "b": 15.466, "c": 8.922, "beta": 109.61}, "sites": [["Cs", "2a", 0, 0, 0], ["K", "2d", 0, 0.5, 0.5], ["K", "4g", 0, 0.3329, 0], ["K", "4h", 0, 0.163, 0.5], ["I", "4i", 0.2616, 0, 0.7419], ["I", "8j", 0.2399, 0.326, 0.7421]]}}, "values": {"formation_energy_eV_per_atom": -1.696, "energy_above_hull_meV_per_atom": 16, "cohesive_energy_eV_per_atom": 2.87, "band_gap_eV": 4.48, "gap_is_direct": true, "least_direct_gap_eV": 4.48, "density_g_per_cm3": 3.33, "volume_Å3_per_atom": 45.25, "magnetic_order": "none", "formation_energy_with_spin_orbit_eV_per_atom": -1.682, "band_gap_with_spin_orbit_eV": 4.18, "least_direct_gap_with_spin_orbit_eV": 4.18, "dimensions_of_bonding": 3, "is_polar": false, "nearest_neighbours_Å": {"K–I": 3.42, "Cs–I": 3.71}, "neighbours": {"Cs": "6 I (2 at 3.71 and 4 at 3.72 Å) [CsI₆ octahedron]", "K1": "6 I (2 at 3.42 and 4 at 3.57 Å) [KI₆ octahedron, angles 85 to 95°]", "K2": "6 I (2 at 3.54, 2 at 3.55 and 2 at 3.56 Å) [KI₆ octahedron, angles 88 to 96°]", "K3": "6 I (2 at 3.45, 2 at 3.54 and 2 at 3.59 Å) [KI₆ octahedron, angles 87 to 96°]", "I1": "5 K (1 at 3.42, 2 at 3.54 and 2 at 3.56 Å) and 1 Cs at 3.71 Å", "I2": "5 K at 3.45 to 3.59 Å and 1 Cs at 3.72 Å"}, "lowest_mixture_of_other_formulas": [{"formula": "KI", "space_group": "Fm-3m", "share_of_atoms": 0.833, "formation_energy_eV_per_atom": -1.693, "structure_is_from": "the Materials Project"}, {"formula": "CsI", "space_group": "Pm-3m", "share_of_atoms": 0.167, "formation_energy_eV_per_atom": -1.802, "structure_is_from": "the Materials Project"}], "energy_above_that_mixture_meV_per_atom": 16}, "notes_on_the_results": {"notes": ["The relaxed crystal is itself among the listed phases, one from Alexandria.", "No moments survive from a start with parallel spins.", "The band gap is direct, at Γ."], "on_the_method": {"known_error": "On compounds with a large volume per atom in our tests, it missed measured formation enthalpies by 0.06 eV per atom and volumes by 1.7% on average. Its competing phases and elements may have used any of our builds. Put on one zero, their energies agreed within 0.13 meV per atom in nine of ten, but about one magnetic run in fifty ended in another state."}}, "run_times": {"relaxation_and_ground_state": ["The learned potential PET-MAD, first guess at the structure, which DFT may not use (12 atoms): 28 s on 4 vCPUs (Intel Xeon).", "Our DFT code, r²SCAN+rVV10 single point (12 atoms, 3×3×3 k-mesh, spin-polarised): 5 s on 16 vCPUs (AMD EPYC).", "Our DFT code, r²SCAN+rVV10 single point (12 atoms, 18 k-points): 9 s on 4 vCPUs (Intel Xeon).", "Our DFT code, r²SCAN+rVV10 relaxation, 2 runs (12 atoms): 8 s (3×3×3 k-mesh, 5 steps) and 8 s (80 k-points, 2 steps) on 16 vCPUs (AMD EPYC).", "Our DFT code, r²SCAN+rVV10 single point with band energies (12 atoms, 3×3×3 k-mesh, bands at 48 k-points): 6 s on 16 vCPUs (AMD EPYC).", "Our DFT code, r²SCAN+rVV10 single point with band energies (12 atoms, 3×3×3 k-mesh, bands at 5 k-points): 22 s on 4 vCPUs (AMD EPYC).", "Our DFT code, r²SCAN+rVV10+SOC single point with band energies, 2 runs (12 atoms, 18 k-points): 14 s (bands at 10 k-points) and 26 s (with a search for the band edges over many further k-points) on 16 vCPUs (AMD EPYC).", "Together these used 22 vCPU-minutes."]}}